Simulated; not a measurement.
{"formula": "CoRe2O8·4H2O", "space_group": "P-1", "property": "magnetic ordering temperature, exchange couplings and magnons", "method": {"name": "r²SCAN+U+rVV10 (U = 2.3 eV on Co) fit to collinear orders' energies, with a classical Monte Carlo", "program": "The DFT code and UppASD 6.0.2", "known_error": "On oxides and fluorides with a U it was mostly too low, and came within a quarter of the measured ordering temperature for 7 of 9 in our first test but only 1 of 11 in a second, where it gave 0.1 to 2 times the measured one, and it was far too high for a ferromagnetic iodide."}, "notes": ["These values belong to the calculated collinear order, which may well not be the real one, and another order would have others.", "The couplings are from the energies of collinear orders, with the relaxed crystal held. 14 runs were made, in cells of up to 46 atoms. The k-meshes have 18 to 24 points.", "The Curie–Weiss temperature is much rougher than an ordering temperature, and can have the wrong sign where couplings compete.", "With the same couplings, quantum spins S would have mean-field and Curie–Weiss temperatures (S + 1)/S times as large as these classical ones.", "With a U the couplings and magnons may still be too strong. Classical spins order too low, which can hide that in the temperature.", "The values leave out spin–orbit coupling.", "The remaining notes are on the crystal's structure and ground state.", "In our tests on oxides, the gap in r²SCAN with a U missed measured ones by 0.5 eV on average, and was about as often too wide as too narrow.", "r²SCAN+U+rVV10 can choose the wrong magnetic order, or give one to a crystal that really has none."], "caution": "Some of these results are doubtful; see the notes after them.", "structure": {"cell": {"a": 6.842, "b": 6.263, "c": 6.992, "alpha": 65.76, "beta": 70.64, "gamma": 71.7}, "sites": [["Co", "1a", 0, 0, 0], ["Re", "2i", 0.4283, 0.6706, 0.709], ["O", "2i", 0.0215, 0.3389, 0.776], ["O", "2i", 0.1358, 0.0799, 0.1779], ["O", "2i", 0.2968, 0.8986, 0.814], ["O", "2i", 0.3053, 0.3158, 0.3866], ["O", "2i", 0.3251, 0.7148, 0.4985], ["O", "2i", 0.3946, 0.3994, 0.9079], ["H", "2i", 0.1294, 0.3347, 0.6442], ["H", "2i", 0.0988, 0.5356, 0.2677], ["H", "2i", 0.1988, -0.045, 0.2935], ["H", "2i", 0.2369, 0.1834, 0.0883]], "relaxed_in": "r²SCAN+U+rVV10 (U = 2.3 eV on Co)", "starting_structure": "a calculated one from the Materials Project"}, "values": {"curie_temperature_K": null}, "ground_state": {"method": "r²SCAN+U+rVV10", "program": "dft", "energy_above_hull_meV_per_atom": 0, "magnetic_order": "ferromagnetic", "kind_of_order_is_decided_in_this_method": false}, "notes_on_the_results": {"notes": ["The fit is too poor for any of the figures below to be given as a value. Such a misfit comes from couplings of more than two spins, from orbitals that are filled differently in different orders, or from longer couplings than could be fitted.", "They are fitted to E = −Σ J e·e over pairs of unit vectors, so a positive J favours parallel spins. There are 6 couplings, out to 8.0 Å, which take in those of longer bonds. Of the couplings, 3 are too small to tell from none, and taken as none. The fit misses the energies by 0.01 meV per spin, where those energies span 0.14 meV per spin. The spins are Co 3.0 μB, by the orders' net moments.", "The chief couplings in meV, each with the first atom's number of such neighbours: Co–Co −0.02 (2 at 6.26 Å), −0.03 (2 at 6.99 Å), −0.02 (2 at 7.69 Å).", "All of one atom's couplings add up to: Co −0.14 meV.", "Cooled in UppASD, the model ends in another collinear order, 0.14 meV per spin below this order. In that state the Co–Co pairs at 6.26 Å that are parallel in this order have a mean cosine of −1.00, and the Co–Co pairs at 6.99 Å that are parallel in this order have a mean cosine of −1.00.", "In a classical Monte Carlo (UppASD) the cooled state orders at 0.39 K, against 0.55 K in mean field. That state isn't the collinear order that was calculated. The Curie–Weiss temperature is −0.55 K for these classical spins.", "The remaining notes are on the crystal's structure and ground state.", "The magnetic order is undecided, since the lowest states are too close to rank with confidence."]}, "run_times": {"this_property": ["r²SCAN+U+rVV10 single point, 14 runs (46 atoms, spin-polarised): from 10 s (18 k-points) to 24 s (24 k-points) on 16 vCPUs (AMD EPYC), summing to 3.5 min.", "UppASD, classical Heisenberg Monte Carlo temperature scan with the model's ground state (1 spin and 3 couplings per cell, supercells of some thousands of spins): 17 s on 16 vCPUs (Intel Xeon).", "Together these used 61 vCPU-minutes."]}}